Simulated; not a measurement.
{"formula": "C16H26Cl4N2O8Pt", "space_group": "P-1", "property": "spin–orbit splittings at the band edges", "method": {"name": "r²SCAN with spin–orbit coupling", "program": "dft", "known_error": "In our tests on 11 semiconductors with no atom heavier than tellurium, r²SCAN's split-off energies were typically 5% under the measured ones (in Carrier and Wei, arXiv:cond-mat/0403409), while its gaps are usually too narrow, and its spin splittings have had only one test against measurement (Sakano et al., arXiv:1205.3005)."}, "notes": ["The bands, and so the gap, were made self-consistent with spin–orbit coupling, with no atom moved.", "The crystal has an inversion, which with time reversal keeps every level twofold, so no band's spins are split.", "Coordinates of k are in the reciprocal axes of the conventional cell.", "The remaining notes are on the crystal's structure and ground state.", "In a crystal of molecules, the gap in r²SCAN+rVV10 was typically 35 to 45% narrower than by G₀W₀ in our tests.", "With spin–orbit coupling a gap in r²SCAN+rVV10 is usually too narrow, so it needn't be nearer the real one than the gap without."], "structure": {"cell": {"a": 6.373, "b": 6.986, "c": 12.927, "alpha": 89.33, "beta": 88.08, "gamma": 70.91}, "sites": [["N", "2i", 0.4338, 0.3486, 0.1133], ["H", "2i", 0.0259, 1.0015, 0.6962], ["H", "2i", 0.0932, 0.3854, 0.4307], ["H", "2i", 0.1267, 0.3693, 0.1854], ["H", "2i", 0.1131, 0.4512, 0.0548], ["H", "2i", 0.1104, 0.8752, 0.5963], ["H", "2i", 0.162, 0.6079, 0.1531], ["H", "2i", 0.2768, 0.6221, 0.9533], ["H", "2i", 0.2772, 0.7729, 0.8004], ["H", "2i", 0.3188, 0.1816, 0.6638], ["H", "2i", 0.3831, 0.8999, 0.4764], ["H", "2i", 0.4571, 0.2143, 0.0739], ["H", "2i", 0.4694, 0.3928, 0.9014], ["H", "2i", 0.4898, 0.1617, 0.2444], ["Pt", "1a", 0, 0, 0], ["C", "2i", 0.1898, 0.4534, 0.1281], ["C", "2i", 0.2785, 0.6413, 0.442], ["C", "2i", 0.3235, 0.4764, 0.3685], ["C", "2i", 0.4098, 0.7707, 0.4261], ["C", "2i", 0.4298, 0.2688, 0.6496], ["C", "2i", 0.4516, 0.5277, 0.9469], ["C", "2i", 0.4553, 0.7149, 0.7839], ["C", "2i", 0.4853, 0.4507, 0.2931], ["O", "2i", 0.136, 0.6605, 0.5136], ["O", "2i", 0.1316, 0.9823, 0.6385], ["O", "2i", 0.208, 0.3482, 0.3745], ["O", "2i", 0.3899, 0.425, 0.7147], ["Cl", "2i", 0.1846, 0.9695, 0.1537], ["Cl", "2i", 0.2553, 0.1275, 0.9207]], "relaxed_in": "r²SCAN+rVV10", "starting_structure": "a measured one from the Crystallography Open Database"}, "values": {"r²SCAN_gap_without_the_coupling_eV": 2.59, "r²SCAN_gap_with_the_coupling_eV": 2.38, "valence_top_at": "zone-boundary point k = (0.5, 0.5, 0.5)", "conduction_bottom_at": "near k = (0.49, 0.06, −0.44)", "valence_spin_splitting_meV": 0, "valence_spin_splitting_coefficient_α_eV_Å": 0, "conduction_spin_splitting_meV": 0, "conduction_spin_splitting_coefficient_α_eV_Å": 0}, "ground_state": {"method": "r²SCAN+rVV10", "program": "dft", "energy_above_hull_meV_per_atom": 223, "magnetic_order": "none"}, "notes_on_the_results": {"notes": ["Without the coupling, the valence edge at the zone-boundary point k = (0.5, 0, 0) has three levels within 292 meV. With it, the second pair of levels there lies 284 meV lower than the first, and the third 659 meV lower. The closest fit to one threefold level has a split-off energy of 475 meV. That doesn't count as a value, since the fit misses one of the levels by 57 meV.", "Without the coupling, the conduction edge isn't a threefold level that lies clear of the other bands, so it gets no split-off energy."]}, "run_times": {"this_property": ["r²SCAN single point, 2 runs (57 atoms): 10 s (18 k-points) and 21 s (90 k-points) on 16 vCPUs (Intel Xeon).", "r²SCAN single point with band energies, 3 runs (57 atoms, 18 k-points): from 18 s (bands at 60 k-points) to 33 s (bands at 82 k-points) on 16 vCPUs (Intel Xeon), summing to 83 s.", "r²SCAN+SOC single point with band energies (57 atoms, 18 k-points, with a search for the band edges over many further k-points): 37 s on 16 vCPUs (Intel Xeon).", "Together these used 40 vCPU-minutes."]}}